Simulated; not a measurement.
{"material": "Sc2MgGa2", "space_group": "P4/mbm (127)", "method": "Plane-wave PAW DFT in our DFT code, on a perfect, fully ordered crystal, which may really be disordered, or stable only at another pressure or temperature. The main method, r²SCAN, relaxed it at 0 K within its space group, and searched its primitive cell for a lower electronic or magnetic state. Its Fermi surface is in r²SCAN, PBEsol, LAK (the meta-GGA of Lebeda, Aschebrock and Kümmel), HSE06 and r²SCAN with spin–orbit coupling, all from that structure and any moments, with no further search. Spin–orbit coupling is left out unless it's named. The interpolated bands were cut into sheets at a row of energies, for a thermal mean at 295 K, and Chambers's formula was summed over the electrons' semiclassical orbits on them, without magnetic breakdown. Except in any section on phonons, the scattering isn't calculated. Every state is assumed to have either the same mean free path λ or the same relaxation time, whose size then cancels from the weak-field Hall coefficient. In r²SCAN with spin–orbit coupling the sheets are the program's coarser ones, since the run with the usual ones failed. The Hall tensors for assumed scattering in r²SCAN with spin–orbit coupling, at 295 K, and any bands' parts of them, come instead from further runs, in which our own code summed the weak-field limit of Chambers's formula over the sheets' triangles, with no orbits. Those sheets were cut at the usual accuracy, though in r²SCAN with spin–orbit coupling without the program's optional refinement.", "definitions": "The Hall tensor R is that of E = (R B) × J, and is negative for electrons. Its mean is a third of its trace. The Hall density is 1/|eR|, from that mean, and counts the carriers only for a single round pocket. ρλ is the resistivity times an equal path, and its mean is that of the mean conductivity. The Hall mobility is the size of the mean R over the mean resistivity, so in an anisotropic metal it mixes directions. It's left out where the anisotropy is extreme, or puts it above the mobility for every choice of axes. The ballistic conductance is per area of the named plane. x lies along a, y in the plane of a and b, and z at right angles to both.", "tests": "Our tests, as shares of a Hall tensor's largest component (or of 0.5e-10 m³/C, if that is more), for assumed scattering: in the main method, finer meshes and sheets moved about 4,000 metals' tensors at 0 K by a median 0.3%, about one in 100 by over 10%, and the worst by 56%. Our own sum over the triangles stands in for the orbits where the usual sheets failed, where ρλ differs over tenfold between directions, or where the tensors at 0 and 295 K lie very far apart. In PBEsol, VASP with BoltzTraP2 repeated 131 cells of up to 8 atoms within a median 2.5% for equal paths and 5% for equal times, though a tenth were over about 20% off, and the worst 73%. The finer settings moved the mean transverse magnetoresistance at 100 T nm by a median 0.3% of itself and up to 20%, where it's over 0.001%. HSE06's k-mesh is twice as coarse as the others', and neither it nor the phonons' meshes were tested.", "lab_check": "Our Hall coefficients missed their lab check, which was fixed beforehand for equal paths. In 15 nonmagnetic compounds at room temperature, two of them silicides and none an aluminide, the main method's differed from the measured ones by a median 59%, with one sign wrong, and 5 of 14 elements' signs were wrong too. For equal times the compounds' differed by 57%, with no sign wrong. With the phonons' own scattering they differed by 39%, with no sign wrong, in the 14 that gave a value. Most of the measurements are of films or were read off figures, and three doubtful ones were left out. Other studies of three of our worst misses, which we looked for only afterwards, differ from those used by up to tenfold and lie nearer to ours, so these figures may overstate our errors up to twofold.", "doubts": ["Some of these results are doubtful; see the notes after them."], "with_the_phonons'_scattering": "Its phonons weren't calculated, so its stability is unchecked too.", "Hall_coefficient_at_295_K_for_assumed_scattering_1e-10_m3_C": {"r²SCAN": {"equal_mean_free_paths": {"field along a": 2.8, "field along c": -5.37, "mean": 0.077}, "equal_relaxation_times": {"field along a": 2.69, "field along c": -1.46, "mean": 1.31}}, "PBEsol": {"equal_mean_free_paths": {"field along a": 3.23, "field along c": -4.44, "mean": 0.675}, "equal_relaxation_times": {"field along a": 2.82, "field along c": -0.879, "mean": 1.59}}, "LAK": {"equal_mean_free_paths": {"field along a": 3.02, "field along c": -5.37, "mean": 0.227}, "equal_relaxation_times": {"field along a": 2.73, "field along c": -1.63, "mean": 1.28}}, "HSE06": {"equal_mean_free_paths": {"field along a": 2.46, "field along c": -5.33, "mean": -0.136}, "equal_relaxation_times": {"field along a": 2.61, "field along c": -1.71, "mean": 1.17}}, "r²SCAN with spin–orbit coupling": {"equal_mean_free_paths": {"field along a": 2.81, "field along c": -5.5, "mean": 0.04}, "equal_relaxation_times": {"field along a": 2.72, "field along c": -1.42, "mean": 1.34}}}, "its_mean_for_equal_paths": {"sign": "The methods disagree on its sign.", "range_across_methods_1e-10_m3_C": 0.811, "as_percent_of_their_mean_size": 350.0, "equal_times_give_the_opposite_sign_in": ["HSE06"]}, "from_that_mean": {"PBEsol": {"sign": "as of holes", "Hall_density_1e22_per_cm3": 9.25, "Hall_density_per_atom": 1.84, "Hall_mobility_for_each_nm_of_path_cm2_V_s": 0.412}}, "by_band_in_r²SCAN_for_equal_paths": {"about": "The bands near the Fermi level, upwards in energy, but for those with next to no part. Two that a screw axis sticks together on a face of the zone count as one.", "bands": [{"percent_of_the_conductivity": 12.9, "part_of_the_mean_Hall_coefficient_1e-10_m3_C": 2.15}, {"percent_of_the_conductivity": 44.3, "part_of_the_mean_Hall_coefficient_1e-10_m3_C": 0.038}, {"percent_of_the_conductivity": 42.8, "part_of_the_mean_Hall_coefficient_1e-10_m3_C": -2.11}]}, "magnetoresistance": {"about": "The rise of the resistivity in a field, in % and to no finer than 0.001, for equal paths. It depends only on the field times the path. A mean is over fields and currents along x, y and z. These values have no lab check.", "transverse_mean": {"r²SCAN": {"100 T nm": 2.1, "1000 T nm": 44.0}, "PBEsol": {"100 T nm": 2.3, "1000 T nm": 46.0}, "LAK": {"100 T nm": 2.4, "1000 T nm": 46.0}, "HSE06": {"100 T nm": 2.1, "1000 T nm": 42.0}, "r²SCAN with spin–orbit coupling": {"100 T nm": 2.6, "1000 T nm": 60.0}}, "longitudinal_mean": {"r²SCAN": {"100 T nm": 1.2, "1000 T nm": 22.0}, "PBEsol": {"100 T nm": 1.4, "1000 T nm": 24.0}, "LAK": {"100 T nm": 1.4, "1000 T nm": 24.0}, "HSE06": {"100 T nm": 1.1, "1000 T nm": 20.0}, "r²SCAN with spin–orbit coupling": {"100 T nm": 1.1, "1000 T nm": 18.0}}, "in_r²SCAN_at_100_T_nm": {"field along x": {"current along x": 1.6, "current along y": 2.8, "current along z": 1.1}, "field along y": {"current along x": 2.8, "current along y": 1.6, "current along z": 1.1}, "field along z": {"current along x": 2.4, "current along y": 2.4, "current along z": 0.3}}}, "Fermi_surface": {"r²SCAN": {"rho_lambda_1e-16_ohm_m2": {"along a": 22.1, "along c": 11.1, "mean": 16.7}, "mean_speed_1e5_m_s": 4.0, "ballistic_conductance_1e15_S_m2": {"(001)": 0.553, "(100)": 0.36, "(110)": 0.357, "(101)": 0.538, "(111)": 0.517}}, "PBEsol": {"rho_lambda_1e-16_ohm_m2": {"along a": 20.4, "along c": 11.8, "mean": 16.4}, "mean_speed_1e5_m_s": 3.55, "ballistic_conductance_1e15_S_m2": {"(001)": 0.538, "(100)": 0.389, "(110)": 0.38, "(101)": 0.53, "(111)": 0.513}}, "LAK": {"rho_lambda_1e-16_ohm_m2": {"along a": 21.0, "along c": 11.3, "mean": 16.3}, "mean_speed_1e5_m_s": 4.15, "ballistic_conductance_1e15_S_m2": {"(001)": 0.55, "(100)": 0.379, "(110)": 0.371, "(101)": 0.54, "(111)": 0.521}}, "HSE06": {"rho_lambda_1e-16_ohm_m2": {"along a": 22.9, "along c": 11.2, "mean": 17.0}, "mean_speed_1e5_m_s": 4.85, "ballistic_conductance_1e15_S_m2": {"(001)": 0.542, "(100)": 0.345, "(110)": 0.346, "(101)": 0.53, "(111)": 0.51}}, "r²SCAN with spin–orbit coupling": {"rho_lambda_1e-16_ohm_m2": {"along a": 22.5, "along c": 11.1, "mean": 16.8}, "mean_speed_1e5_m_s": 3.97, "ballistic_conductance_1e15_S_m2": {"(001)": 0.553, "(100)": 0.353, "(110)": 0.35, "(101)": 0.537, "(111)": 0.516}}}, "at_0_K": {"Hall_coefficient_1e-10_m3_C": {"r²SCAN": {"equal_mean_free_paths": {"field along a": 2.58, "field along c": -5.81, "mean": -0.215}, "equal_relaxation_times": {"field along a": 2.64, "field along c": -1.73, "mean": 1.18}}}, "largest_change_of_a_component_with_finer_meshes_and_sheets_in_r²SCAN": {"equal_mean_free_paths": {"1e-10_m3_C": 0.002, "percent_of_the_largest_component": 0.0}, "equal_relaxation_times": {"1e-10_m3_C": 0.011, "percent_of_the_largest_component": 0.4}}}, "copper_calculated_likewise": {"Hall_coefficient_at_295_K_1e-10_m3_C": {"with_the_phonons'_scattering": {"r²SCAN": -0.399, "PBEsol": -0.389, "RPBE": -0.477}, "equal_mean_free_paths": {"r²SCAN": -0.357, "PBEsol": -0.358, "LAK": -0.35, "HSE06": -0.375}, "equal_relaxation_times": {"r²SCAN": -0.452, "PBEsol": -0.453, "LAK": -0.444, "HSE06": -0.472}}, "transverse_magnetoresistance_at_100_T_nm_percent": {"r²SCAN": 0.027, "PBEsol": 0.027, "LAK": 0.027, "HSE06": 0.028}}, "structure_in_r²SCAN": {"conventional_cell": {"lengths_A": [7.1402, 7.1402, 3.9018], "angles_deg": [90.0, 90.0, 90.0]}, "primitive_vectors_A": [[7.1402, 0.0, 0.0], [0.0, 7.1402, 0.0], [0.0, 0.0, 3.9018]], "fractional_sites": [["Sc", 0.1734, 0.6734, 0.0], ["Sc", 0.8266, 0.3266, 0.0], ["Sc", 0.3266, 0.1734, 0.0], ["Sc", 0.6734, 0.8266, 0.0], ["Mg", 0.0, 0.0, 0.5], ["Mg", 0.5, 0.5, 0.5], ["Ga", 0.3755, 0.8755, 0.5], ["Ga", 0.6245, 0.1245, 0.5], ["Ga", 0.1245, 0.3755, 0.5], ["Ga", 0.8755, 0.6245, 0.5]]}, "notes_on_the_results": {"doubts": ["In HSE06 the program warned of a possible lower state, with a gap or unpaired spins, though true metals can get that warning too. None was searched for.", "In r²SCAN its bands' parts of the mean Hall coefficient for equal paths nearly cancel, so unequal scattering could change even its sign."]}, "run_times": ["r²SCAN relaxation of the crystal, with a search for lower electronic states, in our DFT code (10 atoms): 81 s on 32 vCPUs (AMD EPYC).", "r²SCAN Fermi sheets at 295 K, with their orbits in a magnetic field, in our DFT code (10 atoms): 168 s on 16 vCPUs (Intel Xeon).", "r²SCAN Fermi sheets at 0 K, with their orbits in a magnetic field, in our DFT code, 2 runs (10 atoms): 17 to 89 s each on 16 vCPUs (AMD EPYC, Intel Xeon).", "PBEsol Fermi sheets at 295 K, with their orbits in a magnetic field, in our DFT code (10 atoms): 99 s on 16 vCPUs (Intel Xeon).", "LAK Fermi sheets at 295 K, with their orbits in a magnetic field, in our DFT code (10 atoms): 214 s on 16 vCPUs (Intel Xeon).", "HSE06 Fermi sheets at 295 K, with their orbits in a magnetic field, in our DFT code (10 atoms): 105 s on 16 vCPUs (Intel Xeon).", "r²SCAN with spin–orbit coupling Fermi sheets at 295 K, with their orbits in a magnetic field, in our DFT code, in which at least one calculation stopped for want of memory: 517 s on 16 vCPUs (Intel Xeon).", "r²SCAN with spin–orbit coupling Fermi sheets at 295 K, with their orbits in a magnetic field, in our DFT code (10 atoms): 55 s on 16 vCPUs (AMD EPYC).", "r²SCAN with spin–orbit coupling Fermi sheets at 295 K, for the sum over their triangles, in our DFT code (10 atoms): 141 s on 16 vCPUs (Intel Xeon)."]}